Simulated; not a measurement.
{"formula": "Bi4In2S9", "space_group": "P-3c1", "property": "point defect", "of": {"defect": "S on Bi's site", "site": ["Bi", "4d", "1/3", "2/3", 0.3137]}, "method": {"name": "r²SCAN+rVV10 supercell at one k-point, searched from several starting structures in PBEsol, corrected for its size, and set against HSE06's band edges", "program": "VASP 6.6.1, with our DFT code for the band edges and the permittivity, and pydefect 0.10.1 for the correction"}, "notes": ["Charges from +1 to −1 were calculated, in a supercell of 90 atoms whose images lie 11.9 Å apart. There, at one mean-value k-point, away from Γ, VASP relaxed 14 defect structures with PBEsol, and then, with r²SCAN+rVV10, the best at each charge that the defect held. A relaxation stops, often at its first step in the second functional, once it is predicted to gain under 4 meV more in the first or 8 meV in the second, and that gain is counted. One that runs out of steps may have up to 50 meV left. The size correction (after Kumagai and Oba) uses a static permittivity of 36 to 42 by axis. Of two sites it is on the one that is lowest at a charge of +1, by 0.28 eV in PBEsol. Its other charges were started only there, and on another site its levels may differ.", "The remaining notes are on the crystal's structure and ground state.", "The ground state's band edges weren't searched for again with spin–orbit coupling, so its gap with that may be too wide. The ground state's two gaps alone don't show whether spin–orbit coupling has inverted the bands.", "Without spin–orbit coupling, the gap in r²SCAN+rVV10 of a compound of Pb, Bi or Po can be far wider than the real one, as it is in PbTe and Bi₂Te₃.", "With spin–orbit coupling a gap in r²SCAN+rVV10 is usually too narrow, unless the bands are inverted, so it needn't be nearer the real one than the gap without."], "caution": "Some of these results are doubtful; see the notes after them.", "structure": {"cell": {"a": 6.896, "c": 18.559}, "sites": [["Bi", "4d", "1/3", "2/3", 0.02], ["Bi", "4d", "1/3", "2/3", 0.3137], ["In", "4c", 0, 0, 0.1509], ["S", "6f", 0.2833, 0, 0.25], ["S", "12g", 0.0316, 0.348, 0.9142]], "relaxed_in": "r²SCAN+rVV10", "starting_structure": "a calculated one from the Alexandria database"}, "values": {"host_band_gap_eV": 1.26, "stable_charges": [1, -1], "further_charges_may_be_stable": true, "transition_levels": [{"charges": "+1/-1", "above_valence_band_eV": 0.46, "below_conduction_band_eV": 0.79}], "formation_energy_with_fermi_level_at_valence_band_top_eV": {"+1": 0.77, "0": 1.28, "-1": 1.7}, "formation_energy_with_fermi_level_in_mid_gap_eV": 1.07, "growth_for_these_energies": {"favours_the_defect": "most", "chemical_potentials_from_elements_at_0_K_eV": {"S": 0.0, "Bi": -1.13}, "in_equilibrium_with": ["the phases into which the crystal would decompose, in its place", "elemental S", "solid Bi₂S₃ from the Materials Project"]}, "opposite_growth": {"chemical_potentials_from_elements_at_0_K_eV": {"S": -0.76, "Bi": 0.0}, "in_equilibrium_with": ["the phases into which the crystal would decompose, in its place", "elemental Bi", "solid Bi₂S₃ from the Materials Project"], "adds_to_formation_energy_eV": 1.89}}, "ground_state": {"method": "r²SCAN+rVV10", "program": "our DFT code", "energy_above_hull_meV_per_atom": 69, "magnetic_order": "none"}, "notes_on_the_results": {"notes": ["Aligned by the mean electrostatic potential, HSE06's valence-band top lies 0.22 eV below r²SCAN+rVV10's, and its conduction-band bottom 0.08 eV above r²SCAN+rVV10's, whose gap is 0.96 eV with the supercell's settings. These values leave out spin–orbit coupling, which narrows the ground state's gap by 0.34 eV. Unless it is said below, a deep level stays put while those edges move, so its depth changes by that edge's shift.", "The level (+1/−1) takes more than one electron at once, but there the charge 0 lies 0.04 eV higher, so near that a negative U isn't shown.", "At a charge of +1, it has 3 S at 2.06 to 2.13 Å, where Bi had 6 S at 2.76 to 2.84 Å (of which 3 S are now 4.27 to 4.30 Å away), and lies 2.0 Å off the site. At a charge of −1, it has 2 S at 2.07 to 2.11 Å, where Bi had 6 S at 2.76 to 2.84 Å (of which 4 S are now 2.99 to 3.81 Å away), and lies 1.5 Å off the site.", "These energies put the crystal 69 meV per atom above its competing phases of other formulas, so it is taken as level with them, which narrows the chemical potentials' range or fixes them.", "At a charge of +1 the defect can capture an electron from the conduction-band bottom, which frees 0.75 eV. Its luminescence isn't settled, since with the atoms held the charge of 0 didn't stay on the defect, so these numbers are only for information. The atoms then move, by 7.5 amu^½ Å in mass-weighted distance, and give 0.97 eV to phonons, which is more than that, so it gives off no light. Of that relaxation, 0.05 eV is the correction for the cell's size, mostly for the ions' polarisation beyond it. The motion and its forces are only those within the cell. By the forces that set off that motion, the phonons' mean energy is 7 meV, and so the Huang–Rhys factor is 133. The two states' parabolas cross 0.01 eV up, which is the classical barrier to capture without light. Any error in HSE06's gap passes into these energies. This capture is at the level (+1/0), 0.50 eV above the valence-band top and 0.75 eV below the conduction-band bottom. That isn't among the levels above, since the state at a charge of 0 misses being stable by 0.04 eV where it comes nearest. In that state, with one unpaired electron and 51% of the atoms' spin on two S, it has 3 S at 2.03 to 2.94 Å, where Bi had 6 S at 2.76 to 2.84 Å (of which 3 S are now 4.11 to 4.28 Å away), and lies 2.0 Å off the site.", "No growth is in equilibrium with so unstable a crystal. Its own atoms' chemical potentials are on average 0.07 eV higher than those that are used, and one element's may be many times that, which would shift the formation energies, but not the levels.", "At a charge of +1 it has moved so far that it is really an interstitial beside a vacancy. Only the nearest neighbours are listed, so longer bonds may be left out."], "on_the_method": {"known_error": "This sort of defect wasn't checked systematically, but donors' levels deeper than 0.1 eV were 0.4 eV from measured ones on average, and anion vacancies' 0.6 eV; formation energies were 0.5 eV off for Schottky and Frenkel pairs, nearly all in halides, and a like calculation of neutral oxygen vacancies was 0.8 eV off."}}, "run_times": {"this_property": ["Our DFT code, r²SCAN single point (30 atoms, 36 k-points): 43 s on 4 vCPUs (Intel Xeon Platinum 8259CL).", "Our DFT code, r²SCAN single point (30 atoms, 72 k-points): 13 s on 16 vCPUs (AMD EPYC).", "Our DFT code, r²SCAN single point with band energies, 2 runs (30 atoms, 36 k-points): 11 s (bands at 4 k-points) and 26 s (bands at 48 k-points) on 16 vCPUs (AMD EPYC).", "Our DFT code, HSE06 single point (30 atoms, 36 k-points): 3.1 min on 32 vCPUs (AMD EPYC).", "Our DFT code, r²SCAN single point with band energies (30 atoms, 36 k-points, bands at 4 k-points): 18 s on 4 vCPUs (AMD EPYC 9R45).", "Our DFT code, r²SCAN DFPT Γ-point phonons, permittivity and Born charges with their ground state (30 atoms, 36 k-points, further k-points of its own for the field's response): 11 s on one H100 GPU.", "pydefect, finite-size charge corrections, 19 runs: 2 to 5 s each on 4 vCPUs, summing to 54 s.", "Its runs, timed or not, include those on the perfect crystal, and any on an element, but not those behind its hull of competing phases."]}}